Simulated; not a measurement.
{"molecule": "Y(allyl)3", "what": "The cross section and rate for the ionisation of tris(allyl)yttrium by electrons, with its polarisability, in the gas", "formula": "C9H15Y", "ligands": {"allyl": "allyl"}, "about": "Each species is calculated as one molecule in vacuum, in its lowest form found. Molecules are chosen to fill series, and some have never been made.", "series": ["The ions of M(allyl)3, in the gas", "The ions of YX3, in the gas"], "method": {"structure": "The lowest form found of the neutral, a singlet, from starts that the learned potential OrbMol-v2 proposed. It was relaxed in ωB97X-D3(BJ), in PySCF.", "cross_section": "The binary-encounter-Bethe (BEB) model of Kim and Rudd (Phys. Rev. A 50, 3954), a formula with no fitted constant, on the binding and kinetic energies of Hartree–Fock orbitals from PySCF 2.15.1. Those are in def2-TZVP. The level with the largest share (100%) of the orbital that ωB97X-D3(BJ)'s ion lacks is moved to ωB97M-V's vertical ionisation energy, as is any that lies above that, and the others keep Hartree–Fock's energies, which are often too deep. The rates depend strongly on those levels, so they're rougher than the peak. It's the total over all the ions that a collision gives, but leaves out excitation followed by autoionisation. Orbitals of like energies are listed together. Atoms beyond Ne have that basis uncontracted, and SBKJC core potentials, after Huo and Kim (Chem. Phys. Lett. 319, 576). Ionisation from those cores is left out.", "on_G₀W₀'s_levels": "The same sum, on ωB97X-D3(BJ)'s orbitals in that basis, with their binding energies from PySCF's G₀W₀ (density-fitted, by analytic continuation), and with no level moved. Each estimates a band of the photoelectron spectrum, without spin–orbit coupling, though beyond about 20 eV a real band often breaks up into satellites. Levels that DFT puts deeper than 40 eV only keep DFT's energies, and are marked so. A level's make-up is Löwdin's, in the free atoms' orbitals.", "dipole_and_polarisability": "ωB97M-V without its VV10 term, in PySCF, with all electrons in x2c-TZVPPall and diffuse functions. The polarisability is the electronic part alone, from the dipole in small static fields."}, "checks_against_measurements": ["On 1 measured peak cross section of a transition metal's compound, BEB on Hartree–Fock's levels is off by 0.30 Å² (2.0%), but that is too few to judge. BEB on G₀W₀'s levels is off by 9.7%.", "The rates, and the cross sections away from the peak, aren't checked.", "On 23 measured first photoelectron bands of transition metals' compounds (mostly closed shells), G₀W₀ is off by a mean of 0.25 eV (2.6%) and at most 0.7 eV, which passes the limit of 5% that was set beforehand. Their deeper levels aren't checked.", "On 16 measured polarisabilities (of hydrides, halides, three metallocenes and OsO4), ωB97M-V is off by a mean of 0.31 Å³ (3.6%), which passes the limit of 6% that was set beforehand, as do its trends. It had no case like this one, so this counts as unchecked."], "vertical_ionisation_energy_eV": {"ωB97M-V": 7.55, "PBE0-D3(BJ)": 7.11, "r²SCAN-D4": 6.93, "B2GP-PLYP-D3(BJ)": 7.29}, "Hartree–Fock_orbitals_[binding_eV,kinetic_eV,electrons]": [[7.7, 27.9, 2, "moved to the ionisation energy"], [8.1, 28.2, 4], [11.8, 29.0, 4], [12.8, 25.1, 2], [13.9, 29.0, 6], [14.4, 31.2, 6], [16.0, 31.3, 6], [17.5, 27.3, 6], [20.6, 31.6, 6], [24.7, 37.7, 6], [29.1, 40.2, 6], [34.9, 35.2, 6], [59.9, 24.3, 2], [305.4, 435.9, 18]], "BEB_cross_section_Å²": {"8 eV": 0.124, "10 eV": 1.58, "12 eV": 3.03, "15 eV": 5.75, "20 eV": 11.2, "30 eV": 19.2, "50 eV": 25.7, "70 eV": 26.9, "100 eV": 25.9, "200 eV": 20.3, "500 eV": 11.8, "1000 eV": 7.11}, "its_peak": {"eV": 71, "Å²": 26.9}, "BEB_rate_coefficient_for_Maxwellian_electrons_m³_per_s": {"kT = 2 eV": {"value": 1.7e-15, "with_the_methods'_highest_and_lowest_ionisation_energies": [1.7e-15, 2.1e-15]}, "kT = 3 eV": {"value": 9.4e-15, "with_the_methods'_highest_and_lowest_ionisation_energies": [9.4e-15, 1.1e-14]}, "kT = 5 eV": {"value": 4.7e-14, "with_the_methods'_highest_and_lowest_ionisation_energies": [4.7e-14, 5e-14]}, "kT = 10 eV": {"value": 2.1e-13, "with_the_methods'_highest_and_lowest_ionisation_energies": [2.1e-13, 2.1e-13]}}, "on_G₀W₀'s_levels": {"G₀W₀_levels_[binding_eV,kinetic_eV,electrons,make-up]": [[7.5, 29.3, 2, "93% C 2p"], [7.9, 29.6, 4, "77% C 2p"], [11.0, 30.7, 4, "85% C 2p"], [11.8, 26.6, 2, "85% C 2p"], [12.8, 29.4, 6, "58% C 2p, 37% H 1s"], [13.2, 32.4, 6, "66% C 2p, 32% H 1s"], [14.6, 31.4, 6, "70% C 2p, 25% H 1s"], [16.0, 27.9, 6, "63% C 2p, 28% H 1s"], [18.4, 32.1, 6, "38% C 2p, 33% H 1s"], [21.3, 38.5, 6, "47% C 2s, 24% C 2p"], [24.8, 40.7, 6, "65% C 2s"], [31.3, 35.2, 6, "94% Y 4p"], [53.0, 24.4, 2, "95% Y 4s", "DFT's"], [279.4, 435.5, 18, "99% C 1s", "DFT's"]], "BEB_cross_section_Å²": {"8 eV": 0.188, "10 eV": 1.76, "12 eV": 3.41, "15 eV": 6.93, "20 eV": 13.4, "30 eV": 22.5, "50 eV": 29.3, "70 eV": 30.4, "100 eV": 29.1, "200 eV": 22.6, "500 eV": 13.0, "1000 eV": 7.83}, "its_peak": {"eV": 68, "Å²": 30.4}, "BEB_rate_coefficient_for_Maxwellian_electrons_m³_per_s": {"kT = 2 eV": 2e-15, "kT = 3 eV": 1.1e-14, "kT = 5 eV": 5.5e-14, "kT = 10 eV": 2.4e-13}, "agreement": "Its first level, at 7.52 eV, is within 1% of ωB97M-V's vertical ionisation energy. Its peak is 13% above that on Hartree–Fock's levels, and its rate at kT = 3 eV is 17% above theirs."}, "in_ωB97M-V": {"dipole_moment_D": 0.19, "mean_polarisability_Å³": 22.6}, "atoms_in_ωB97X-D3(BJ)_Å": "Y 0.000 0.000 0.000; C 1.183 -1.496 -1.596; C 0.101 -2.304 -1.188; C -1.231 -1.911 -1.205; H 2.203 -1.884 -1.544; H 1.001 -0.762 -2.400; H 0.346 -3.199 -0.600; H -2.016 -2.549 -0.796; H -1.554 -1.140 -1.920; C -0.629 2.081 -1.208; C -1.884 1.607 -0.772; C -2.184 1.250 0.535; H -0.024 2.664 -0.493; H -0.477 2.335 -2.260; H -2.584 1.274 -1.550; H -3.147 0.806 0.795; H -1.623 1.712 1.361; C 0.012 -1.237 2.254; C 0.550 0.011 2.534; C 1.595 0.618 1.807; H -0.855 -1.617 2.799; H 0.633 -1.989 1.744; H -0.031 0.663 3.203; H 2.351 -0.042 1.347; H 1.955 1.609 2.092", "run_times": ["ωB97X-D3(BJ) relaxations of a neutral species, with its vibrations, and its single points in four functionals and with spin–orbit coupling, and its ions at that structure, its Hartree–Fock orbitals and its dipole in small fields, in PySCF (25 atoms): 1,282 s on 16 vCPUs (Intel Xeon).", "ωB97X-D3(BJ) single points of a neutral and its cation, with the neutral's Hartree–Fock orbitals and G0W0 levels, in PySCF (25 atoms): 219 s on 16 vCPUs (AMD EPYC)."]}